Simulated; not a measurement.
{"formula": "Mg2Ag8Zn", "space_group": "Imm2", "property": "relaxed structure and formation energy", "method": {"name": "r²SCAN", "program": "dft", "known_error": "On alloys and other crystals with few anions or none in our tests, it missed measured formation enthalpies by 0.05 eV per atom and volumes by 1.5% on average. Its competing phases and elements may have used any of our builds. Put on one zero, their energies agreed within 0.13 meV per atom in nine of ten, but about one magnetic run in fifty ended in another state."}, "notes": ["A learned potential took the relaxation's first steps, and DFT finished it. No distortion of lower symmetry was looked for, except any that an order of spins or orbitals brings, so the crystal may be unstable against one.", "The hull is built from a list of measured and predicted phases of these elements, in the same method. Most of those were relaxed by a learned potential and then loosely by DFT, which in a few left the potential's cell as it was.", "In our tests the cohesive energies of 22 transition metals missed by 0.4 eV per atom on average, and a compound carries its elements' errors in proportion.", "The states at the Fermi level are averaged over about 0.1 eV.", "A label such as Ag1 counts that element's sites, in the structure's order.", "The formation energy is relative to hcp Mg, fcc Ag and hcp Zn.", "Our list of phases has no other structure of this formula, so none was compared."], "values": {"formation_energy_eV_per_atom": -0.033, "energy_above_hull_meV_per_atom": 72, "cohesive_energy_eV_per_atom": 2.57, "band_gap_eV": 0.0, "states_at_fermi_level_per_eV_per_atom": 0.31, "unenhanced_sommerfeld_coefficient_mJ_per_K2_per_mol_of_atoms": 0.73, "density_g_per_cm3": 8.34, "volume_Å3_per_atom": 17.68, "magnetic_order": "none", "dimensions_of_bonding": 3, "is_polar": true, "nearest_neighbours_Å": {"Mg–Ag": 2.72, "Ag–Zn": 2.75, "Ag–Ag": 2.78}, "neighbours": {"Mg": "10 Ag at 2.72 to 3.21 Å", "Ag1": "1 Zn at 2.79 Å, 6 Ag (2 at 2.85, 2 at 2.86 and 2 at 3.08 Å) and 4 Mg at 2.85 Å", "Ag2": "2 Mg at 2.72 Å and 8 Ag (2 at 2.78, 4 at 2.84 and 2 at 3.08 Å)", "Ag3": "1 Zn at 2.77 Å, 3 Mg (1 at 2.82 and 2 at 3.21 Å) and 8 Ag at 2.84 to 3.03 Å", "Ag4": "1 Zn at 2.75 Å, 3 Mg (1 at 2.77 and 2 at 2.79 Å) and 6 Ag at 2.79 to 2.89 Å", "Ag5": "8 Ag at 2.78 to 3.36 Å, 2 Zn at 2.82 Å and 1 Mg at 2.95 Å", "Zn": "9 Ag at 2.75 to 2.82 Å"}, "shortest_distances_of_other_pairs_Å": {"Mg–Mg": 3.49, "Mg–Zn": 3.99}, "lowest_mixture_of_other_formulas": [{"formula": "MgAg3", "space_group": "Cmcm", "share_of_atoms": 0.727, "formation_energy_eV_per_atom": -0.13, "structure_is_by_analogy": true}, {"formula": "Ag2Zn", "space_group": "P-62m", "share_of_atoms": 0.273, "formation_energy_eV_per_atom": -0.038, "structure_is_from": "Alexandria"}], "energy_above_that_mixture_meV_per_atom": 72}, "structure": {"cell": {"a": 4.517, "b": 11.874, "c": 7.252}, "sites": [["Mg", "4d", 0, 0.3531, 0], ["Ag", "2a", 0, 0, 0.5002], ["Ag", "2b", 0, 0.5, 0.288], ["Ag", "4d", 0, 0.1445, 0.815], ["Ag", "4d", 0, 0.2044, 0.2945], ["Ag", "4d", 0, 0.3584, 0.5937], ["Zn", "2a", 0, 0, 0.1155]], "relaxed_in": "r²SCAN", "before_relaxation": {"source": "a calculated one from the Alexandria database", "space_group": "Imm2", "cell": {"a": 4.54, "b": 12.439, "c": 7.111}, "sites": [["Mg", "4d", 0, 0.3524, 0], ["Ag", "2a", 0, 0, 0.492], ["Ag", "2b", 0, 0.5, 0.2834], ["Ag", "4d", 0, 0.149, 0.8037], ["Ag", "4d", 0, 0.2015, 0.2926], ["Ag", "4d", 0, 0.3589, 0.5876], ["Zn", "2a", 0, 0, 0.1007]]}}, "notes_on_the_results": {"notes": ["No lower state came from starting with parallel spins."]}, "run_times": {"relaxation_and_ground_state": ["The learned potential PET-MAD, first guess at the structure, which DFT may not use (11 atoms): 13 s on 4 vCPUs (AMD EPYC).", "r²SCAN single point, 5 runs (11 atoms): from 25 s (192 k-points, light settings) to 73 s (480 k-points) on 4 vCPUs (Intel Xeon), summing to 3.8 min.", "r²SCAN relaxation, 2 runs (11 atoms, 5 steps): 16 s (192 k-points) and 22 s (480 k-points) on 16 vCPUs.", "r²SCAN single point with band energies (11 atoms, 240 k-points, bands at 193 k-points): 18 s on 16 vCPUs (AMD EPYC).", "Together these used 31 vCPU-minutes."]}}